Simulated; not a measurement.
{"formula": "Bi2IrO6", "space_group": "P4_2/mnm", "property": "orbital make-up of the electronic states", "method": {"name": "r²SCAN, with Löwdin's projections of the states", "program": "our DFT code", "known_error": "In our tests on 61 crystals, our DFT code and VASP agreed within 0.05 eV on a centre and 1 point on a share nine times in ten, but another choice of orbitals often changes a share by 10 to 60% of itself, and typically moves a centre by 0.1 eV, or by 0.3 for an early metal's d and 0.7 for a metal's p."}, "notes": ["Our DFT code projects the states on free atoms' orbitals, made orthogonal by Löwdin's method, and our own script averages over energy, so counts and shares are approximate.", "A shell's centre is the mean energy of the middle 80% of its filled states, over all its element's atoms, and its marks are the means around their 10% and 90% points. Its count includes its share of the bonds, so a formally empty shell has one too.", "What a shell has below the lowest energy that is counted, as in the 2s bands of N, O and F, is left out, so its count can be short.", "Energies are from the Fermi level, and states are counted down to −12 eV, or −17 for Bi 6s. A shell may have gaps between its marks, so its centre is a mean and needn't be a level. Weight in a distant band can pull a mark far out, and the centre too.", "Densities of states are of both spins, and are converged to about 5%, except beside narrow peaks and in dips. Those at the Fermi level are averaged over about 0.1 eV, so beside a steep edge they take in its tail.", "The rest of the states lies in shells that aren't named, such as most elements' outer s, or in no orbital, as between the atoms. Most metals' empty p shells aren't projected on, so their neighbours' counts and shares take in part of that weight.", "These states are calculated without spin–orbit coupling, which would split Bi 6p and Ir 5d.", "The remaining notes are on the crystal's structure and ground state.", "Without a U, r²SCAN can turn an insulating oxide or halide with moments into a metal.", "The magnetic orders were compared without spin–orbit coupling, which is strong on Ir, and can change which is lowest.", "r²SCAN can give a metal moments that are too large, or that the real one lacks, and can choose the wrong order."], "caution": "The crystal's structure or ground state is in some doubt; see the notes after the results.", "values": {"filled_shells": {"Bi 6s": {"electrons_per_atom": 1.6, "centre_eV": -8.99, "lower_mark_eV": -11.0, "upper_mark_eV": -1.4}, "Bi 6p": {"electrons_per_atom": 1.2, "centre_eV": -4.94, "lower_mark_eV": -7.2, "upper_mark_eV": -1.8}, "Ir 5d": {"electrons_per_atom": 6.3, "centre_eV": -4.47, "lower_mark_eV": -7.1, "upper_mark_eV": -0.6}, "O 2p": {"electrons_per_atom": 4.9, "centre_eV": -3.85, "lower_mark_eV": -7.2, "upper_mark_eV": -1.4}}, "states_at_the_fermi_level_per_eV_per_atom": 0.17, "mean_states_per_eV_per_atom_in_ranges_from_the_fermi_level": {"−1.5 to 0 eV": 0.36, "−0.3 to 0 eV": 0.29, "0 to 0.3 eV": 0.17, "0 to 1.5 eV": 0.22}, "shares_at_the_fermi_level_percent": {"O 2p": 50, "Ir 5d": 31, "Bi 6s": 10, "Bi 6p": 5, "the rest": 3}, "states_at_the_fermi_level_per_eV_per_atom_of_its_element": {"Bi 6s": 0.082, "Bi 6p": 0.041, "Ir 5d": 0.49, "O 2p": 0.13}}, "structure": {"cell": {"a": 5.003, "c": 10.126}, "sites": [["Bi", "4e", 0, 0, 0.3322], ["Ir", "2a", 0, 0, 0], ["O", "4f", 0.2708, 0.2708, 0], ["O", "8j", 0.3192, 0.3192, 0.3508]], "relaxed_in": "r²SCAN", "starting_structure": "a calculated one from the Open Quantum Materials Database"}, "ground_state": {"method": "r²SCAN", "program": "our DFT code", "energy_above_hull_meV_per_atom": 57, "magnetic_order": "antiferromagnetic"}, "notes_on_the_results": {"notes": ["Within 1.5 eV of the Fermi level the density of states, per eV and atom and averaged over about 0.1 eV, is highest (0.71) at +0.60 eV. It stays above half of that from +0.43 to +0.83 eV. Within 1.5 eV of the Fermi level it is lowest (0.000) at the upper end of that range.", "The remaining notes are on the crystal's structure and ground state.", "Another structure of this formula, one built by analogy with a form of Bi₂OsO₆, in space group Pc, lies 41 meV per atom below the crystal."]}, "run_times": {"this_property": ["Our DFT code, r²SCAN single point with density of states (36 atoms, 112 k-points, 637-point k-mesh for the density of states, spin-polarised): 7.3 min on 16 vCPUs (AMD EPYC)."]}}